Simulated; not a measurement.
{"formula": "C5H6AgNO3", "space_group": "P2_1", "property": "spin–orbit splittings at the band edges", "method": {"name": "r²SCAN with spin–orbit coupling", "program": "dft", "known_error": "In our tests on 11 semiconductors with no atom heavier than tellurium, r²SCAN's split-off energies were typically 5% under the measured ones (in Carrier and Wei, arXiv:cond-mat/0403409), while its gaps are usually too narrow, and its spin splittings have had only one test against measurement (Sakano et al., arXiv:1205.3005)."}, "notes": ["The bands, and so the gap, were made self-consistent with spin–orbit coupling, with no atom moved.", "Coordinates of k are in the reciprocal axes of the conventional cell.", "The remaining notes are on the crystal's structure and ground state.", "r²SCAN+rVV10 puts Cu's and Ag's filled d levels too high, so such a compound's gap is typically 0.6 to 1.1 eV too narrow, and can close."], "caution": "The crystal's structure or ground state is in some doubt; see the notes after the results.", "structure": {"cell": {"a": 4.916, "b": 13.212, "c": 9.231, "beta": 91.14}, "sites": [["Ag", "2a", 0.0197, 0, 0.2764], ["Ag", "2a", 0.4346, 0.5492, 0.895], ["C", "2a", 0.0064, 0.21, 0.1273], ["C", "2a", 0.0596, 0.9734, 0.8824], ["C", "2a", 0.1389, 0.3125, 0.1004], ["C", "2a", 0.1603, 0.4725, 0.2336], ["C", "2a", 0.257, 0.3624, 0.2399], ["C", "2a", 0.3211, 0.7613, 0.4638], ["C", "2a", 0.4067, 0.1095, 0.5377], ["C", "2a", 0.375, 0.6629, 0.5458], ["C", "2a", 0.4406, 0.7422, 0.3116], ["C", "2a", 0.4205, 0.3383, 0.7399], ["O", "2a", 0.1446, 0.1513, 0.2073], ["O", "2a", 0.1829, 0.355, 0.696], ["O", "2a", 0.2186, 0.045, 0.908], ["O", "2a", 0.2219, 0.6932, 0.9311], ["O", "2a", 0.2857, 0.0309, 0.5021], ["O", "2a", 0.4358, 0.8966, 0.1805], ["N", "2a", 0.0547, 0.8862, 0.9549], ["N", "2a", 0.3713, 0.1594, 0.6631], ["H", "2a", 0.0791, 0.5001, 0.3355], ["H", "2a", 0.1859, 0.8713, 0.0395], ["H", "2a", 0.1072, 0.7811, 0.4536], ["H", "2a", 0.3208, 0.5243, 0.1997], ["H", "2a", 0.3008, 0.299, 0.0225], ["H", "2a", 0.1961, 0.613, 0.5438], ["H", "2a", 0.2728, 0.126, 0.7473], ["H", "2a", 0.1769, 0.3241, 0.3348], ["H", "2a", 0.2814, 0.7213, 0.2323], ["H", "2a", 0.429, 0.8244, 0.515], ["H", "2a", 0.4777, 0.3554, 0.2448], ["H", "2a", 0.4391, 0.673, 0.6587]], "relaxed_in": "r²SCAN+rVV10", "starting_structure": "a measured one from the Crystallography Open Database"}, "values": {"r²SCAN_gap_without_the_coupling_eV": 3.62, "r²SCAN_gap_with_the_coupling_eV": 3.59, "valence_top_at": "zone-boundary point k = (0, 0, 0.5)", "conduction_bottom_at": "Γ", "valence_spin_splitting_meV": 0, "valence_spin_splitting_coefficient_α_eV_Å": "under 0.05", "conduction_spin_splitting_meV": 0, "conduction_spin_splitting_coefficient_α_eV_Å": "under 0.05"}, "ground_state": {"method": "r²SCAN+rVV10", "program": "dft", "energy_above_hull_meV_per_atom": 190, "magnetic_order": "none"}, "notes_on_the_results": {"notes": ["Without the coupling, neither edge is a threefold level that lies clear of the other bands, so no split-off energy is given.", "Spins at the valence edge: the band's two branches lie within 1 meV of each other. Near the zone-boundary point k = (0, 0, 0.5) they have no splitting that is linear in k, or one with a coefficient under 0.05 eV Å. The fit gives about 0.007, which is too small to be resolved here.", "Spins at the conduction edge: the band's two branches lie within 1 meV of each other. Near Γ they have no splitting that is linear in k, or one with a coefficient under 0.05 eV Å. The fit gives about 0.008, which is too small to be resolved here.", "The remaining notes are on the crystal's structure and ground state.", "Its volume ends 7% smaller than in the measured structure from which it began."]}, "run_times": {"this_property": ["r²SCAN single point, 2 runs (64 atoms): 15 s (16 k-points) and 29 s (60 k-points) on 16 vCPUs (AMD EPYC).", "r²SCAN single point with band energies, 2 runs (64 atoms, 16 k-points): 31 s (bands at 29 k-points) and 85 s (bands at 75 k-points) on 16 vCPUs (AMD EPYC).", "r²SCAN+SOC single point with band energies (64 atoms, 16 k-points, with a search for the band edges over many further k-points): 3.6 min on 16 vCPUs (AMD EPYC).", "Together these used 1.7 vCPU-hours."]}}